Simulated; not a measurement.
{"formula": "C12H13N3O6", "space_group": "P2_1", "property": "spin–orbit splittings at the band edges", "method": {"name": "r²SCAN with spin–orbit coupling", "program": "dft", "known_error": "In our tests on 11 semiconductors with no atom heavier than tellurium, r²SCAN's split-off energies were typically 5% under the measured ones (in Carrier and Wei, arXiv:cond-mat/0403409), while its gaps are usually too narrow, and its spin splittings have had only one test against measurement (Sakano et al., arXiv:1205.3005)."}, "notes": ["The bands, and so the gap, were made self-consistent with spin–orbit coupling, with no atom moved.", "Coordinates of k are in the reciprocal axes of the conventional cell.", "The remaining notes are on the crystal's structure and ground state.", "In a crystal of molecules, the gap in r²SCAN+rVV10 was typically 35 to 45% narrower than by G₀W₀ in our tests."], "values": {"r²SCAN_gap_without_the_coupling_eV": 2.24, "r²SCAN_gap_with_the_coupling_eV": 2.24, "valence_top_at": "Γ", "conduction_bottom_at": "zone-boundary point k = (0.5, 0, 0)", "valence_spin_splitting_meV": 0, "valence_spin_splitting_coefficient_α_eV_Å": "under 0.05", "conduction_spin_splitting_meV": 0, "conduction_spin_splitting_coefficient_α_eV_Å": "under 0.05"}, "structure": {"cell": {"a": 5.747, "b": 9.865, "c": 10.803, "beta": 103.01}, "sites": [["C", "2a", 0.0408, 0, 0.0207], ["C", "2a", 0.0406, 0.7427, 0.6681], ["C", "2a", 0.0816, 0.6562, 0.1953], ["C", "2a", 0.1465, 0.1744, 0.8858], ["C", "2a", 0.1789, 0.4817, 0.0653], ["C", "2a", 0.1747, 0.931, 0.5349], ["C", "2a", 0.2011, 0.0957, 0.9969], ["C", "2a", 0.2555, 0.2766, 0.8262], ["C", "2a", 0.2316, 0.797, 0.6053], ["C", "2a", 0.2457, 0.5599, 0.1739], ["C", "2a", 0.295, 0.772, 0.397], ["C", "2a", 0.3233, 0.9215, 0.4335], ["H", "2a", -0.0136, 0.9334, 0.4852], ["H", "2a", 0.0245, 0.8118, 0.7454], ["H", "2a", 0.0857, 0.9417, 0.1076], ["H", "2a", 0.0958, 0.6437, 0.71], ["H", "2a", 0.1883, 0.1217, 0.5644], ["H", "2a", 0.2541, 0.3132, 0.4454], ["H", "2a", 0.2591, 0.9878, 0.3525], ["H", "2a", 0.3015, 0.4058, 0.0452], ["H", "2a", 0.4303, 0.321, 0.8557], ["H", "2a", 0.4178, 0.5464, 0.2394], ["H", "2a", 0.4009, 0.8054, 0.6763], ["H", "2a", 0.3928, 0.541, 0.524], ["H", "2a", 0.4535, 0.7315, 0.3702], ["O", "2a", 0.1819, 0.2247, 0.4194], ["O", "2a", 0.2327, 0.0416, 0.6181], ["O", "2a", 0.2614, 0.7021, 0.5076], ["O", "2a", 0.4325, 0.4459, 0.5129], ["O", "2a", 0.4668, 0.0483, 0.1864], ["O", "2a", 0.4491, 0.7119, 0.9302], ["N", "2a", 0.1083, 0.3197, 0.7214], ["N", "2a", 0.096, 0.7484, 0.2911], ["N", "2a", 0.4207, 0.1194, 0.0904]], "relaxed_in": "r²SCAN+rVV10", "starting_structure": "a measured one from the Crystallography Open Database"}, "ground_state": {"method": "r²SCAN+rVV10", "program": "dft", "energy_above_hull_meV_per_atom": 354, "magnetic_order": "none"}, "notes_on_the_results": {"notes": ["Without the coupling, neither edge is a threefold level that lies clear of the other bands, so no split-off energy is given.", "Spins at the valence edge: the band's two branches lie within 1 meV of each other. Near Γ they have no splitting that is linear in k, or one with a coefficient under 0.05 eV Å.", "Spins at the conduction edge: the band's two branches lie within 1 meV of each other. Near the zone-boundary point k = (0.5, 0, 0) they have no splitting that is linear in k, or one with a coefficient under 0.05 eV Å.", "The remaining notes are on the crystal's structure and ground state.", "Its volume ends 7% smaller than in the measured structure from which it began. The calculation leaves out thermal and zero-point expansion."]}, "run_times": {"this_property": ["r²SCAN single point, 2 runs (68 atoms): 9 s (16 k-points) and 69 s (72 k-points) on 16 vCPUs.", "r²SCAN single point with band energies, 3 runs (68 atoms, 16 k-points): from 14 s (bands at 11 k-points) to 29 s (bands at 55 k-points) on 16 vCPUs (AMD EPYC), summing to 58 s.", "r²SCAN+SOC single point with band energies (68 atoms, 16 k-points, with a search for the band edges over many further k-points): 2.1 min on 16 vCPUs (AMD EPYC).", "Together these used 70 vCPU-minutes."]}}